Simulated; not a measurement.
{"formula": "TlMo2O2Cl7", "space_group": "P-1", "property": "relaxed structure and formation energy", "method": {"name": "r²SCAN+U+rVV10 (U = 2.7 eV on Mo)", "program": "our DFT code", "known_error": "On oxides and halides with a U in our tests, it missed measured formation enthalpies by 0.03 eV per atom and volumes by 2% on average. Its competing phases and elements may have used any of our builds. Put on one zero, their energies agreed within 0.13 meV per atom in nine of ten, but about one magnetic run in fifty ended in another state."}, "notes": ["A learned potential took the relaxation's first steps, and DFT finished it. No distortion of lower symmetry was looked for, except any that an order of spins or orbitals brings, so the crystal may be unstable against one.", "The values with spin–orbit coupling rest on a further run, with no atom moved and the spins started along c. All the others leave it out. In our tests on six compounds, our DFT code and VASP differed by 0.01 eV per atom on average in the coupling's effect on the formation energy.", "The hull is built from a list of measured and predicted phases of these elements, in the same method. Most of those were relaxed by a learned potential and then loosely by DFT, which in a few left the potential's cell as it was.", "The energies of the metals with a U, and of O₂, F₂ and Cl₂, each have a shift that is fitted to measured formation enthalpies.", "A label such as Mo1 counts that element's sites, in the structure's order.", "The formation energy is relative to hcp Tl, Mo's fitted energy, O₂'s fitted energy and Cl₂'s fitted energy.", "r²SCAN+U+rVV10 can choose the wrong magnetic order, or give one to a crystal that really has none.", "A U can give moments to a compound with one d electron that really has none, as it does the metal SrVO₃, and VO₂, whose ions really pair."], "caution": "Some of these results are doubtful; see the notes after them.", "structure": {"cell": {"a": 6.85, "b": 9.116, "c": 9.927, "alpha": 105.28, "beta": 90.28, "gamma": 107.77}, "sites": [["Tl", "2i", 0.2298, 0.2592, 0.4366], ["Mo", "2i", 0.218, 0.6414, 0.2885], ["Mo", "2i", 0.3609, 0.1288, 0.9066], ["O", "2i", 0.0057, 0.4886, 0.231], ["O", "2i", 0.243, 0.2651, 0.9404], ["Cl", "2i", 0.0785, 0.8564, 0.3438], ["Cl", "2i", 0.0908, 0.8898, 0.845], ["Cl", "2i", 0.2483, 0.6604, 0.5291], ["Cl", "2i", 0.2821, 0.6876, 0.054], ["Cl", "2i", 0.4104, 0.0982, 0.1349], ["Cl", "2i", 0.417, 0.092, 0.6635], ["Cl", "2i", 0.4724, 0.5106, 0.2618]], "relaxed_in": "r²SCAN+U+rVV10 (U = 2.7 eV on Mo)", "before_relaxation": {"source": "a calculated one from the Materials Project", "space_group": "P-1", "cell": {"a": 7.267, "b": 9.626, "c": 10.281, "alpha": 103.51, "beta": 90.44, "gamma": 109.14}, "sites": [["Tl", "2i", 0.2283, 0.2561, 0.4351], ["Mo", "2i", 0.2239, 0.6456, 0.2901], ["Mo", "2i", 0.3655, 0.1265, 0.9042], ["O", "2i", 0.0178, 0.4957, 0.23], ["O", "2i", 0.2504, 0.2553, 0.9341], ["Cl", "2i", 0.0869, 0.8453, 0.3437], ["Cl", "2i", 0.1046, 0.8962, 0.8445], ["Cl", "2i", 0.251, 0.6578, 0.5225], ["Cl", "2i", 0.2906, 0.6981, 0.0622], ["Cl", "2i", 0.4122, 0.0974, 0.1266], ["Cl", "2i", 0.4239, 0.0973, 0.6692], ["Cl", "2i", 0.4604, 0.5186, 0.2679]]}}, "values": {"formation_energy_eV_per_atom": -1.263, "energy_above_hull_meV_per_atom": 30, "band_gap_eV": 2.52, "gap_is_direct": true, "least_direct_gap_eV": 2.52, "density_g_per_cm3": 3.96, "volume_Å3_per_atom": 23.62, "magnetic_order": "antiferromagnetic", "kind_of_order_is_decided_in_this_method": true, "net_moment_μB_per_formula_unit": 0.0, "formation_energy_with_spin_orbit_eV_per_atom": -1.246, "band_gap_with_spin_orbit_eV": 2.51, "dimensions_of_bonding": 3, "is_polar": false, "nearest_neighbours_Å": {"Mo–O": 1.64, "Mo–Cl": 2.32, "Tl–Cl": 3.2}, "neighbours": {"Tl": "10 Cl at 3.20 to 3.57 Å", "Mo1 and Mo2": "1 O at 1.64 to 1.65 Å and 5 Cl (4 at 2.32 to 2.49 and 1 at 2.84 to 2.91 Å) [MoOCl₅ octahedron, uneven bonds, angles 75 to 104°]", "O1 and O2": "1 Mo at 1.64 to 1.65 Å", "Cl1 and Cl7": "1 Mo at 2.37 Å and 2 Tl at 3.20 to 3.40 Å", "Cl2": "1 Mo at 2.32 Å and 1 Tl at 3.26 Å (Mo–Cl–Tl 128°)", "Cl3": "1 Mo at 2.35 Å and 3 Tl (1 at 3.42, 1 at 3.49 and 1 at 3.57 Å)", "Cl4": "2 Mo at 2.47 and 2.49 Å (103° apart)", "Cl5 and Cl6": "2 Mo (1 at 2.39 to 2.40 and 1 at 2.84 to 2.91 Å) (95 to 104° apart) and 1 Tl at 3.39 to 3.47 Å"}, "shortest_distances_of_other_pairs_Å": {"Mo–Mo": 3.87, "Tl–O": 3.88}, "lowest_mixture_of_other_formulas": [{"formula": "TlMoCl6", "space_group": "R3", "share_of_atoms": 0.667, "formation_energy_eV_per_atom": -1.094, "structure_is_from": "our own calculations"}, {"formula": "MoO3", "space_group": "P2_1/c", "share_of_atoms": 0.222, "formation_energy_eV_per_atom": -1.882, "structure_is_from": "the Materials Project"}, {"formula": "MoCl3", "space_group": "C2/m", "share_of_atoms": 0.111, "formation_energy_eV_per_atom": -1.308, "structure_is_from": "the Materials Project"}], "energy_above_that_mixture_meV_per_atom": 30}, "notes_on_the_results": {"notes": ["Through its 10 Cl, Tl shares faces with 1 Tl and 1 Mo, edges with 2 Tl and 2 Mo, and corners with 2 Tl and 5 Mo. Through its 1 O and 5 Cl, Mo1 shares a face with 1 Tl, edges with 2 Tl and 1 Mo, and a corner with 1 Tl. Through its 1 O and 5 Cl, Mo2 shares edges with 2 Mo, and corners with 4 Tl.", "The MoO₃ in the mixture lies 24 meV per atom below a measured form, which is in space group Pnma (COD 9014987).", "Another structure of this formula, one from the Materials Project in space group Pmmn, lies 4 meV per atom above the crystal, which counts as a tie, and its volume is about 2% larger.", "Occupations of the d shells' natural orbitals, out of 1 for each spin, with U = 2.7 eV on Mo: Mo1, majority 0.98, 0.45, 0.42, 0.40, 0.39 and minority 0.41, 0.40, 0.34, 0.32, 0.17; Mo2, majority 0.98, 0.45, 0.41, 0.40, 0.39 and minority 0.41, 0.40, 0.34, 0.33, 0.17.", "The electrons with a U may settle in several states, and this is the lowest that a search found in this cell.", "The band gap is direct, at the zone-boundary point k = (0.5, −0.5, 0). Here k is in the reciprocal axes of the conventional cell.", "The gap in r²SCAN+U+rVV10 may be too narrow, but a U on Mo or W can also open a gap in a crystal that is really a metal."]}, "run_times": {"relaxation_and_ground_state": ["The learned potential PET-MAD, first guess at the structure, which DFT may not use (24 atoms): 15 s on 4 vCPUs (AMD EPYC).", "Our DFT code, r²SCAN+U+rVV10 single point, 51 runs: from 6 s (24 atoms, 24 k-points, light settings) to 40 s (48 atoms, 32 k-points, spin-polarised, light settings) on 16 vCPUs (AMD EPYC), summing to 14 min.", "Our DFT code, r²SCAN+U+rVV10 search for the lowest filling of the orbitals, 2 runs (24 atoms, 6 k-points, spin-polarised, light settings): 50 s to 1.9 min each on 4 vCPUs (AMD EPYC).", "Our DFT code, r²SCAN+U+rVV10 relaxation, 6 runs (24 atoms, spin-polarised): from 26 s (24 k-points, 2 steps) to 1.8 min (72 k-points, 5 steps) on 16 vCPUs (AMD EPYC), summing to 6.3 min.", "Our DFT code, r²SCAN+U+rVV10 single point with band energies, 4 runs (24 atoms, spin-polarised): from 20 s (12 k-points, bands at 14 k-points) to 2.1 min (72 k-points, bands at 86 k-points) on 16 vCPUs (AMD EPYC), summing to 4.8 min.", "Our DFT code, r²SCAN+U+rVV10+SOC single point with band energies (24 atoms, 12 k-points, bands at 14 k-points): 44 s on 16 vCPUs (AMD EPYC).", "Together these used 7.1 vCPU-hours."]}}